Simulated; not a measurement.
{"formula": "Sr3RuN3", "space_group": "P6_3/m", "property": "orbital make-up of the electronic states", "method": {"name": "r²SCAN, with Löwdin's projections of the states", "program": "our DFT code", "known_error": "In our tests on 61 crystals, our DFT code and VASP agreed within 0.05 eV on a centre and 1 point on a share nine times in ten, but another choice of orbitals often changes a share by 10 to 60% of itself, and typically moves a centre by 0.1 eV, or by 0.3 for an early metal's d and 0.7 for a metal's p."}, "notes": ["Our DFT code projects the states on free atoms' orbitals, made orthogonal by Löwdin's method, and our own script averages over energy, so counts and shares are approximate.", "A shell's centre is the mean energy of the middle 80% of its filled states, over all its element's atoms, and its marks are the means around their 10% and 90% points. Its count includes its share of the bonds, so a formally empty shell has one too.", "What a shell has below the lowest energy that is counted, as in the 2s bands of N, O and F, is left out, so its count can be short.", "Energies are from the Fermi level, and states are counted down to −12 eV. A shell may have gaps between its marks, so its centre is a mean and needn't be a level. Weight in a distant band can pull a mark far out, and the centre too.", "Densities of states are of both spins, and are converged to about 5%, except beside narrow peaks and in dips. Those at the Fermi level are averaged over about 0.1 eV, so beside a steep edge they take in its tail.", "The rest of the states lies in shells that aren't named, such as most elements' outer s, or in no orbital, as between the atoms. Most metals' empty p shells aren't projected on, so their neighbours' counts and shares take in part of that weight.", "The empty d shell of Sr is projected on for the shares, and not for the counts.", "The d shell of Sr is wide enough to take in part of the neighbours' states, so its weight at the Fermi level can be too high.", "The remaining notes are on the crystal's structure and ground state.", "r²SCAN can give a metal moments that are too large, or that the real one lacks, and can choose the wrong order."], "caution": "The crystal's structure or ground state is in some doubt; see the notes after the results.", "values": {"filled_shells": {"Ru 4d": {"electrons_per_atom": 6.3, "centre_eV": -4.46, "lower_mark_eV": -6.1, "upper_mark_eV": -1.3}, "N 2p": {"electrons_per_atom": 4.4, "centre_eV": -3.94, "lower_mark_eV": -5.9, "upper_mark_eV": -2.2}}, "states_at_the_fermi_level_per_eV_per_atom": 0.18, "mean_states_per_eV_per_atom_in_ranges_from_the_fermi_level": {"−1.5 to 0 eV": 0.29, "−0.3 to 0 eV": 0.16, "0 to 0.3 eV": 0.5, "0 to 1.5 eV": 0.5}, "shares_at_the_fermi_level_percent": {"Sr 4d": 48, "Ru 4d": 21, "N 2p": 20, "the rest": 12}, "states_at_the_fermi_level_per_eV_per_atom_of_its_element": {"Sr 4d": 0.2, "Ru 4d": 0.27, "N 2p": 0.085}}, "structure": {"cell": {"a": 7.787, "c": 5.266}, "sites": [["Sr", "6h", 0.357, 0.0916, 0.25], ["Ru", "2c", "1/3", "2/3", 0.25], ["N", "6h", 0.1092, 0.6908, 0.25]], "relaxed_in": "r²SCAN", "starting_structure": "a calculated one from the Materials Project"}, "ground_state": {"method": "r²SCAN", "program": "our DFT code", "energy_above_hull_meV_per_atom": 0, "magnetic_order": "antiferromagnetic"}, "notes_on_the_results": {"notes": ["Within 1.5 eV of the Fermi level the density of states, per eV and atom and averaged over about 0.1 eV, is highest (1.24) at −1.05 eV. It stays above half of that from −1.18 to −0.98 eV. Unaveraged, it is under 0.002, as in a gap or a very light band, from about −2.54 to −1.24 eV.", "The remaining notes are on the crystal's structure and ground state.", "The ground state's bands, in r²SCAN, touch or overlap only slightly, and that functional can close a real gap.", "The ground state leaves out spin–orbit coupling, which is strong on Ru, and can change or remove the moments, and with them the order and any gap."]}, "run_times": {"this_property": ["Our DFT code, r²SCAN single point with density of states, 2 runs (28 atoms, 144 k-points, 700-point k-mesh for the density of states, spin-polarised): 2.1 to 2.2 min each on 16 vCPUs (AMD EPYC).", "Of these, the runs added for the analysis of the shells (methods run: r²SCAN) used 36 vCPU-minutes.", "Of these, the runs added for the analysis of the Fermi level (methods run: r²SCAN) used 34 vCPU-minutes.", "A calculation may also rest on runs that weren't added for it."]}}